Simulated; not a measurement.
{"formula": "C14H24Ag2F4O4S4", "space_group": "P-1", "property": "Seebeck coefficient against doping and temperature", "of": {"carriers": "holes"}, "method": {"name": "Boltzmann equation at a constant relaxation time, on r²SCAN's bands with spin–orbit coupling and without rVV10", "program": "The DFT code and BoltzTraP2 26.3.1", "known_error": "In our only tests with gaps over 1 eV in r²SCAN, on three oxides and TiCoSb, whose gaps reach 2.2 eV, it fell short of all 14 measured coefficients, typically by a third. Our checks add no k-points between the lines that a note describes, so a value can occasionally be off by several times what they show, above all where many bands cross near an edge, as in a supercell."}, "notes": ["Each mass is that of one parabolic band with as many holes and the same conductivity or Seebeck coefficient.", "The values without an axis are for grains of all orientations side by side. In so low a symmetry the axes are the conductivity's principal ones, which are found anew at each doping and temperature.", "While one sign of carrier conducts, the coefficient depends on how the relaxation time changes with energy, and not on its length. The second set of values has scattering in proportion to the density of states, which in doped crystals missed measurements by more, nearly always falling short, and sometimes had the wrong sign.", "The highest power factor is sought among the dopings of 10¹⁷ to 10²¹ per cm³ that give the coefficient the carriers' own sign, and leave the Fermi level within 0.5 eV of the gap.", "Doping only moves the Fermi level in the static crystal's bands, which is crude at 10²¹ per cm³. Phonon drag and polarons are left out, and whether the crystal can be so doped or so heated isn't calculated.", "The remaining notes are on the crystal's structure and ground state.", "r²SCAN+rVV10 puts Cu's and Ag's filled d levels too high, so such a compound's gap is typically 0.6 to 1.1 eV too narrow, and can close."], "values": {"net_doping_per_cm3": [1e+18, 1e+19, 1e+20, 1e+21], "seebeck_coefficient_microvolt_per_K": {"300 K": [659, 460, 263, 72], "600 K": [712, 513, 315, 116], "900 K": [739, 540, 341, 140]}, "seebeck_coefficient_with_scattering_by_density_of_states_microvolt_per_K": {"300 K": [628, 430, 236, 53], "600 K": [693, 494, 296, 102], "900 K": [728, 529, 331, 135]}, "seebeck_coefficient_by_axis_microvolt_per_K": {"best conducting": {"300 K": [658, 459, 262, 70], "600 K": [711, 513, 314, 116], "900 K": [740, 542, 343, 144]}, "second": {"300 K": [670, 471, 274, 77], "600 K": [716, 518, 319, 116], "900 K": [737, 539, 340, 135]}, "third": {"300 K": [615, 417, 220, 37], "600 K": [684, 486, 288, 104], "900 K": [725, 527, 329, 137]}}, "conductivity_over_relaxation_time_1e18_per_ohm_m_s": {"300 K": [0.0065, 0.065, 0.64, 5.1], "600 K": [0.0048, 0.048, 0.47, 3.8], "900 K": [0.0037, 0.037, 0.36, 3.1]}, "conductivity_over_relaxation_time_by_axis_1e18_per_ohm_m_s": {"best conducting": {"300 K": [0.012, 0.12, 1.2, 9.3], "600 K": [0.0088, 0.088, 0.86, 7.0], "900 K": [0.0068, 0.068, 0.67, 5.7]}, "second": {"300 K": [0.0062, 0.062, 0.62, 5.3], "600 K": [0.0049, 0.049, 0.48, 4.1], "900 K": [0.0038, 0.038, 0.37, 3.2]}, "third": {"300 K": [0.0012, 0.012, 0.11, 0.56], "600 K": [0.00067, 0.0066, 0.064, 0.43], "900 K": [0.00047, 0.0046, 0.045, 0.35]}}, "fermi_level_below_the_valence_band_top_eV": {"300 K": [-0.14, -0.08, -0.02, 0.08], "600 K": [-0.33, -0.21, -0.09, 0.05], "900 K": [-0.54, -0.36, -0.18, 0.02]}, "conductivity_mass_in_electron_masses": {"300 K": [4.3, 4.3, 4.4, 5.6], "600 K": [5.9, 5.9, 6.0, 7.4], "900 K": [7.6, 7.7, 7.8, 9.2]}, "seebeck_mass_in_electron_masses": {"300 K": [3.6, 3.6, 3.5, 2.5], "600 K": [2.7, 2.7, 2.7, 2.2], "900 K": [2.2, 2.2, 2.2, 1.9]}, "highest_power_factor_over_relaxation_time_1e10_W_per_m_K2_s": {"300 K": 5.3, "600 K": 6.7, "900 K": 6.8}, "doping_at_that_power_factor_per_cm3": {"300 K": 3e+20, "600 K": 4e+20, "900 K": 5e+20}, "seebeck_coefficient_at_that_power_factor_microvolt_per_K": {"300 K": 179, "600 K": 192, "900 K": 195}, "gap_of_these_bands_eV": 3.78}, "structure": {"cell": {"a": 7.442, "b": 8.129, "c": 9.93, "alpha": 112.13, "beta": 107.23, "gamma": 94.25}, "sites": [["Ag", "2i", 0.0719, 0.1918, 0.0263], ["H", "2i", 0.0418, 0.5222, 0.3462], ["H", "2i", 0.0369, 0.3195, 0.3782], ["H", "2i", 0.1404, 0.6375, 0.1857], ["H", "2i", 0.2103, 0.5216, 0.5174], ["H", "2i", 0.2736, 0.5335, 0.0685], ["H", "2i", 0.3187, 0.7692, 0.8075], ["H", "2i", 0.2863, 0.5892, 0.8662], ["H", "2i", 0.3717, 0.9284, 0.3123], ["H", "2i", 0.4308, 0.6792, 0.424], ["H", "2i", 0.4554, 0.4374, 0.7046], ["H", "2i", 0.5146, 0.7454, 0.9488], ["H", "2i", 0.464, 0.1729, 0.7728], ["C", "2i", 0.1048, 0.0271, 0.5566], ["C", "2i", 0.1215, 0.1232, 0.7292], ["C", "2i", 0.1281, 0.4415, 0.3943], ["C", "2i", 0.2862, 0.6346, 0.1831], ["C", "2i", 0.3583, 0.7286, 0.9034], ["C", "2i", 0.3837, 0.8213, 0.2101], ["C", "2i", 0.4045, 0.5787, 0.3062], ["O", "2i", 0.0977, 0.0163, 0.7896], ["O", "2i", 0.1507, 0.2914, 0.7874], ["S", "2i", 0.2878, 0.8875, 0.0527], ["S", "2i", 0.2933, 0.3646, 0.2941], ["F", "2i", 0.1772, 0.8729, 0.5305], ["F", "2i", 0.2082, 0.1357, 0.5179]], "relaxed_in": "r²SCAN+rVV10", "starting_structure": "a measured one from the Crystallography Open Database"}, "ground_state": {"method": "r²SCAN+rVV10", "program": "dft", "energy_above_hull_meV_per_atom": 183, "magnetic_order": "none"}, "notes_on_the_results": {"notes": ["The bands have a gap of 3.78 eV, against a gap of 3.78 eV without spin–orbit coupling.", "Within 0.3 eV of their top, the valence bands have maxima at the zone-boundary point k = (0, 0.5, −0.5) (one valley) and at Γ (one valley, 0.16 eV lower). Here k is in the reciprocal axes of the conventional cell. Valleys with a barrier of under 15 meV between them count as one. Where two bands cross, the interpolation can make the crossing look like a valley.", "The sums count the calculated bands' states within 1.2 eV of the band edges, with BoltzTraP2's limit on the Fermi function's argument (fd._FD_XMAX) set to 60. For the second set, our script finds the mean squared velocity at each energy in bins of 0.005 meV, on up to eight randomly shifted k-meshes.", "BoltzTraP2 interpolated the bands from 242 k-points that symmetry leaves distinct, and misses further points near the edges by about 1 meV. The crystal's lattice planes lie up to 8.6 Å apart, so each k-point near a band edge was put on a line of 16 across the zone, at right angles to those planes. As a check, the sums were repeated with lines of half as many, and with a Fourier series that is smoother from one line to the next, each time with other random shifts. That changes the given tables of Seebeck coefficients and conductivities by 2% or less, with a coefficient's size taken as at least 86 μV/K and at most 500.", "The remaining notes are on the crystal's structure and ground state.", "Its volume ends 6% smaller than in the measured structure from which it began. The calculation leaves out thermal and zero-point expansion."]}, "run_times": {"this_property": ["r²SCAN single point, 2 runs (52 atoms): 10 s (3×3×3 k-mesh) and 32 s (96 k-points) on 16 vCPUs (AMD EPYC).", "r²SCAN single point with band energies, 2 runs (52 atoms, 3×3×3 k-mesh): 17 s (bands at 44 k-points) and 30 s (bands at 93 k-points) on 16 vCPUs (AMD EPYC).", "r²SCAN+SOC single point with band energies, 2 runs (52 atoms, 3×3×3 k-mesh): 39 s (bands at 50 k-points) and 97 s (bands at 47 k-points) on 16 vCPUs.", "r²SCAN+SOC single point with band energies (52 atoms, 3×3×3 k-mesh, bands at 191 k-points): 7.7 min on 16 vCPUs (Intel Xeon).", "BoltzTraP2, band interpolation and Boltzmann transport, 3 runs (52 atoms, 12 bands): from 15 s (122 irreducible k-points) to 20 s (242 irreducible k-points) on 4 vCPUs (AMD EPYC), summing to 51 s.", "BoltzTraP2, band interpolation and search for valleys (52 atoms, 12 bands, 57 irreducible k-points): 2 s on 4 vCPUs (AMD EPYC).", "Together these used 3.1 vCPU-hours."]}}